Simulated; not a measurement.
{"title": "Selective deposition: Mo(CO)₆ [hexacarbonylmolybdenum] on a layer of the inhibitor triazole [1,2,4-triazole] on bare W(110)", "layer": {"each_molecule_binds_by": "triazole → C₂H₃N₃*", "molecules_in_the_full_cell": 4, "molecules_per_nm2": 2.7, "note": "The layer is taken as given here, whether or not it would form and last at a process's temperature."}, "notation": "A star marks what is bound to the surface, and an inhibitor's group is written as its formula in square brackets.", "series": [{"series": "Selective deposition: Mo(CO)₆ [hexacarbonylmolybdenum] on a layer of triazole [1,2,4-triazole] on each surface", "what_changes": "the surface"}, {"series": "Selective deposition: each precursor on a layer of triazole [1,2,4-triazole] on bare W(110)", "what_changes": "the precursor"}, {"series": "Selective deposition: Mo(CO)₆ [hexacarbonylmolybdenum] on a layer of each inhibitor on bare W(110)", "what_changes": "the inhibitor"}], "method": {"slab": "The slab was cut from the bulk crystal, with 4 atomic layers. The lowest 2 are held at the bulk's places. Its pattern was then repeated in a wider cell. Learned potentials proposed the layer's packing. For this record DFT relaxed all but the 42 held atoms of the slab's 116 (W₈₄C₈H₁₂N₁₂), in a periodic cell of 12.94 by 12.94 Å at 118° (1.48 nm²) that is 27.5 Å high. Those atoms and that height are the full layer's.", "dft": "Plane-wave PAW DFT, with a cutoff of 540 eV (around which the plane waves fade out), a 2×2 mesh of k-points shifted from Γ by 0.5 and 0.5 of a step, Gaussian smearing of 0.2 eV and a dipole correction. Each gas is one molecule in a box, at the same cutoff. Structures were converged on r²SCAN+rVV10's own forces, to 0.05 eV/Å, or at worst 0.1, unless a doubt says otherwise, by our optimiser, in which a learned potential only chooses the next point. Each energy is then a single point with a search for lower electronic states, magnetic ones included. The values in optB88-vdW and rev-vdW-DF2 are such single points on r²SCAN+rVV10's structures, and not those methods' own minima or saddles. The values on a finer k-mesh are single points on the same structures.", "search": "The structures were proposed by the potential PET-MAD (PET-MAD-S 1.6, learned from r²SCAN without spin), with D3(BJ) added. For binding, the whole precursor was dropped on the layer from up to 32 starts, and the lowest were briefly annealed with the layer. A reaction's own start counts as bound too, unless the potential's way in to it has a hump that would hinder it. A lower start behind such a hump is noted, or listed as a reaction if it binds by over 1.8 eV. Each search's energies count from the lowest, in DFT, of a few forms of the layer alone, among them any lower one that it had itself made. These reactions were searched, unless a note says otherwise: the sort that is fastest on the clean face and up to two others, at the roomiest places that the layer leaves, and the likeliest of a few sorts of attack on the inhibitor. For each, the precursor was lowered into the layer from up to 32 starts, held with its bonds half made, and annealed. The lowest structures were climbed to saddles, or scanned along those bonds. Where the top was low, the precursor was also drawn back out by stages, to look for a higher point on its way in. DFT then converged the best path's top and its products, but didn't follow the path between them. A saddle has a negative curvature in DFT along the reacting bonds, and may have soft unstable motions besides. Where none was reached, the top is a structure that springs held, without the springs' energy, which can lie above or below the true saddle. Where the way in has a top too, the values are for the one whose free energy at 500 K is estimated to be higher, and each rate takes whichever is higher by its own method and temperature. A second learned potential also annealed some of the best structures, and its structure is used where DFT found that clearly lower. A lower pose or path, or another reaction altogether, may exist.", "warnings": "The optimiser's points go through the program's interface for dynamics, which can warn of a trajectory's energy whenever the search jumps to an unrelated structure. A real change of electronic state at a given structure shows against its single point, and is then listed as a doubt.", "states": "All of these are r²SCAN+rVV10's, unless a key names another method. An atom's number is its place in the cell, and a bonded neighbour is any atom within about 1.3 times the sum of the covalent radii, which at a saddle can be a mere contact. Energies count from the surface before the step, with any arriving gas far away. The dipole is the whole cell's, and is positive where its positive end is on top. The room above a site is the mean distance to the inhibitors' nearest heavy atom from points 1.5, 3 and 4.5 Å above it, each counted up to 6 Å. Positions are those of the precursor and the atoms that hold it, with the vacuum along +z.", "rates": "Rates are by transition-state theory, from each named method's energies on r²SCAN+rVV10's structures, with a value for each temperature. The spread is the range of the methods' logarithms. rev-vdW-DF2 and optB88-vdW are close kin, so their agreement shows little. Gases are ideal, with their translation, rigid rotation, symmetry number and spin. Estimated vibrations come from a rule of ours, which turns a gas's rigid motions into soft vibrations and is fitted to calculated ones, so their prefactors are only typical ones. On 919 calculated states, most of them outside that fit, it misses the free energy's thermal part by 12% on average (about 13-fold in a rate at 280 °C), and by far more with bulky ligands, so it's shifted to match a like calculated state where there is one. For a bulky precursor that is bonded or reacting on an insulator's layer, that shift instead comes from fits of ours to how tightly its structure is held, made on about 4,000 calculated states. With each face left out in turn, they miss those states' thermal part by 5% on average (about threefold in a rate at 250 °C). They're less sure in the most crowded states, and at a top that is no saddle. On a conductor's layer the same fits are used, and are less sure, since they were made on insulators. They're corrected there by half of their mean miss on the clean face, for that precursor or else for others. Every site is taken to cover 0.2 nm², to match the calculated one, to ignore its neighbours and to trap each molecule that strikes it while it's empty. Desorption follows from that by detailed balance. “At once” marks a constant over kT/h, about 10¹³ s⁻¹, where this theory fails and no spread is given. A reaction's rate is how fast an unreacted site is converted for good, if that were its only reaction. A product can fall back until its by-product leaves, or until a further step uses it up, which is assumed to take a second. Only the time that a site spends unreacted is counted, so a rate can exceed that step's. A reaction with no barrier, whose product lies below the bound molecule, is taken straight from the gas, with no wait as that molecule, so its rate is an upper limit. The rate includes the wait for a molecule, so it can't exceed the collisions, and methods that all reach that limit may still differ on the barrier. Tunnelling, other conformers and a weakly bound molecule's free gliding are left out, so the spread isn't the whole error. These are single steps on an ideal face, and not rates of growth."}, "known_errors": ["This method's transition states missed our check against measurements: r²SCAN+rVV10 put 18 of 19, mostly of small molecules on silicon and metals, lower against the gas than experiments do, and was off by 0.38 eV on average (76% of their mean size, or 3.7 decades in a rate at 250 °C), and rev-vdW-DF2 by 0.30 eV (59%). A second check judged r²SCAN+rVV10's mean errors by pass marks that we fixed beforehand. Its measurements are mostly of small molecules, and its desorptions mostly of weakly bound ones, near 200 K. The 55 free-energy barriers to desorption from metals were 22% off, mostly too high, which passes, but is no better than guessing one value for all (rev-vdW-DF2 was 30% off, mostly too low, and misses). Without Au and Ag r²SCAN+rVV10's error is 32%, which would miss. The 31 on bare oxides and graphite were 18% off, which passes (rev-vdW-DF2 was 29% off, and misses). The 20 prefactors of desorption were 1.5 decades off, mostly too high, which only just passes, but is no better than guessing one value for all. The 16 free-energy barriers to a first reaction on metals were 26% off, mostly too low, which misses (rev-vdW-DF2 was 26% off, mostly too low, and misses). The 14 free-energy barriers to a layer's decomposition on metals were 51% off, mostly too high, which misses, and is no better than guessing one value for all (rev-vdW-DF2 was 50% off, and misses). The worst was four times too high, in a perfect layer that left its fragments no free site, and 3 more layers gave no value. The 10 chances that a precursor reacts at a collision were 4.2 decades off, too high in 8, which misses, and is no better than guessing one value for all (rev-vdW-DF2 was 4.0 decades off, too high in 8, and misses). About half of those references are our estimates from the dose that saturates a face, whereas the calculation is for its best site. The 12 chances that H₂ or CH₄ reacts at a collision with a metal were 1.6 decades off, too high in 12, which passes (rev-vdW-DF2 was 1.0 decades off, too high in 10, and passes). The 43 full layers' densities were 27% off, which misses. On metals the outcome was right for 42 of 43 molecules that react on heating, and 18 of 27 that leave whole, which misses. Another 5 of its slowest cases hadn't ended. No rate was checked for a precursor of Mo, Ru or Hf, on a native oxide, or for any precursor on a layer.", "The layer is one packing in a small periodic cell, on an ideal slab, and a missing molecule repeats in every cell. A real layer has a range of gaps, and boundaries and dirt, and can spread aside to make room. A co-reactant can also change it, as by hydrolysing a silane's remaining ligands. So these numbers don't say whether a real film grows. No barrier in a layer has been checked against a measurement.", "Forty cases on layers were searched again, from another seed and with twice the effort. In r²SCAN+rVV10, 76 bound states moved by 0.06 eV on average (5% of the binding), and three were lower by 0.2 to 0.9 eV. 126 reactions' tops moved by 0.15 eV (13% of their mean distance from the gas's level): 12 were lower by 0.2 to 1.3 eV, and 14 higher by 0.2 to 1.0. So the fastest rate at 250 °C moved over a hundredfold on 17 of 75 faces. Both searches share their potentials and their rules for sites, and can miss the same path.", "Outside the rates, energies are electronic ones, extrapolated to no smearing, with no zero-point, thermal or entropy terms and no spin–orbit coupling. They hold for this slab and coverage, and the slab's size wasn't varied for this case.", "These are calculated steps on ideal slabs, and no forecast of whether or where a film grows, even where the methods agree. A rule that we built on such steps called 22 of 50 published cases of selective deposition rightly (44%), where always saying “no selectivity” gets 25."], "on_the_full_layer": {"the_layer_alone": {"room_above_the_roomiest_site_Å": 3.4, "work_function_eV": 3.46, "dipole_e_Å": 1.3}, "binding": {"value": {"quantity": "adsorption energy of the whole precursor, which is negative where it binds", "eV": {"r²SCAN+rVV10": -0.79, "optB88-vdW": -0.85, "rev-vdW-DF2": -0.66, "r²SCAN+rVV10 on a finer k-mesh": -0.78}, "agreement": "The slab's 3 methods with dispersion agree on the sign, and span 0.19 eV, or 24% of r²SCAN+rVV10's value."}, "held_by": "bonding of its O to the face's W", "shortest_distances_Å": {"its O to the face's W": 2.22}, "height_of_its_Mo_above_the_undisturbed_layer's_highest_heavy_atom_Å": 3.1, "bader_charge_of_the_bound_molecule_e": -0.19}, "reactions": [{"sort": "scission of its Mo–CO bond", "equation": "Mo(CO)₆ → Mo(CO)₅* + CO*", "outcome": "DFT converged a saddle. On the way in between the inhibitors, the potential found no hump that lay above both its own top of the reaction and a level 1.1 eV under the gas. That top lies below the bound precursor, so no barrier from there was found.", "doubts": ["Some of these results are doubtful; see the notes after them."], "values": [{"quantity": "energy of the saddle, from the layer and the gas apart", "eV": {"r²SCAN+rVV10": -0.99, "optB88-vdW": -0.81, "rev-vdW-DF2": -0.7, "r²SCAN+rVV10 on a finer k-mesh": -0.97}, "agreement": "The slab's 3 methods with dispersion agree on the sign, and span 0.29 eV, or 29% of r²SCAN+rVV10's value."}, {"quantity": "that top less the same reaction's on the clean face, each from its own reactants apart, in its own cell and at its own best site, which needn't be the same one", "eV": {"r²SCAN+rVV10": 4.62, "optB88-vdW": 3.69, "rev-vdW-DF2": 4.15}, "agreement": "The slab's 3 methods with dispersion agree on the sign, and span 0.93 eV, or 20% of r²SCAN+rVV10's value."}, {"quantity": "reaction energy with all the products on the surface, from the layer and the gas apart", "eV": {"r²SCAN+rVV10": -1.71, "optB88-vdW": -1.66, "rev-vdW-DF2": -1.5, "r²SCAN+rVV10 on a finer k-mesh": -1.7}, "agreement": "The slab's 3 methods with dispersion agree on the sign, and span 0.21 eV, or 12% of r²SCAN+rVV10's value."}], "states": [{"state": "the reaction's top", "energy_eV": -0.99, "lengths_Å": {"Mo117–C118": 2.57, "C118–W64": 2.23}, "height_of_its_Mo_above_the_undisturbed_layer's_highest_heavy_atom_Å": 2.0, "bonded_neighbours_Å": {"W64": "O119 2.12, C118 2.23, 10 W at 2.67 to 3.15", "Mo117": "C128 1.96, C126 2.03, C122 2.04, C124 2.04, C120 2.06, C118 2.57", "C118": "O119 1.27, W84 2.13, W64 2.23, Mo117 2.57"}, "bader_charges_e": {"W64": 0.41, "Mo117": 1.41, "C118": 0.11}, "work_function_eV": 4.58, "dipole_e_Å": 0.38}, {"state": "the products on the surface", "energy_eV": -1.71, "lengths_Å": {"Mo117–C118": 3.41, "C118–W64": 1.98}, "height_of_its_Mo_above_the_undisturbed_layer's_highest_heavy_atom_Å": 2.7, "bonded_neighbours_Å": {"W64": "C118 1.98, 10 W at 2.67 to 3.18", "Mo117": "C128 1.96, C126 2.04, C122 2.04, C124 2.05, C120 2.06, O119 2.23", "C118": "O119 1.19, W64 1.98, W84 2.68"}, "bader_charges_e": {"W64": 0.35, "Mo117": 1.49, "C118": 0.52}, "work_function_eV": 4.58, "dipole_e_Å": 0.38}], "notes_on_the_results": {"doubts": ["Its saddle wasn't followed down to the reactants and the products."]}}, {"sort": "an attack at a lone pair of the inhibitor's N", "equation": "[C₂H₃N₃]* + Mo(CO)₆ → [C₂H₃N₃]Mo(CO)₅* + CO", "outcome": "The learned potential found no barrier to the change of bonds, and DFT didn't test that.", "values": [{"quantity": "reaction energy with all the products on the surface, from the layer and the gas apart", "eV": {"r²SCAN+rVV10": -1.77, "optB88-vdW": -1.75, "rev-vdW-DF2": -1.56, "r²SCAN+rVV10 on a finer k-mesh": -1.72}, "agreement": "The slab's 3 methods with dispersion agree on the sign, and span 0.21 eV, or 12% of r²SCAN+rVV10's value."}, {"quantity": "reaction energy with its last product in the gas, from the layer and the gas apart", "eV": {"r²SCAN+rVV10": 0.04, "optB88-vdW": -0.17, "rev-vdW-DF2": 0.1, "r²SCAN+rVV10 on a finer k-mesh": 0.08}, "agreement": "The slab's 3 methods with dispersion disagree on the sign, and span 0.27 eV, about a value near zero."}], "states": [{"state": "the products on the surface", "energy_eV": -1.77, "lengths_Å": {"Mo117–N102": 2.28, "Mo117–C118": 4.3}, "height_of_its_Mo_above_the_undisturbed_layer's_highest_heavy_atom_Å": 2.7, "bonded_neighbours_Å": {"N102": "C101 1.30, C103 1.45, Mo117 2.28", "Mo117": "C128 1.98, C120 2.04, C126 2.04, C122 2.05, C124 2.05, N102 2.28", "C118": "O119 1.23, W81 1.97, W84 2.28, W64 2.38"}, "bader_charges_e": {"N102": -1.27, "Mo117": 1.48, "C118": 0.13}, "work_function_eV": 4.94, "dipole_e_Å": 0.09}, {"state": "the surface without what leaves", "energy_eV": 0.04, "lengths_Å": {"Mo117–N102": 2.28}, "height_of_its_Mo_above_the_undisturbed_layer's_highest_heavy_atom_Å": 2.5, "bonded_neighbours_Å": {"N102": "C101 1.31, C103 1.45, Mo117 2.28", "Mo117": "C128 1.99, C122 2.00, C126 2.03, C120 2.05, C124 2.06, N102 2.28"}, "bader_charges_e": {"N102": -1.26, "Mo117": 1.5}, "work_function_eV": 4.43, "dipole_e_Å": 0.5}], "positions_Å": {"the products on the surface": "W64 2.32 3.83 12.57; W81 -0.17 2.67 12.75; W84 2.46 1.10 12.78; C101 -1.51 3.15 15.23; N102 -1.11 4.31 15.67; C103 -1.25 5.43 14.76; Mo117 -0.06 4.53 17.68; C118 1.21 2.44 14.14; O119 2.12 2.16 14.93; C120 -0.19 6.56 17.61; O121 -0.24 7.71 17.61; C122 1.85 4.55 16.94; O123 2.96 4.53 16.67; C124 -1.89 4.42 18.59; O125 -2.89 4.36 19.14; C126 0.17 2.50 17.83; O127 0.34 1.37 17.94; C128 0.77 4.71 19.46; O129 1.26 4.83 20.50"}}], "rates": {"celsius": [150, 250, 350], "gas_pressure_Pa": 10, "log10_collisions_with_a_site_per_second": [4.2, 4.2, 4.1], "the_whole_molecule": {"vibrations": "estimated", "entropy_of_adsorption_J_per_mol_K_at_250_C_and_1_bar": -173, "desorption": {"log10_prefactor_per_second_at_250_C": 17.0, "arrhenius_activation_energy_eV_at_250_C": {"r²SCAN+rVV10": 0.75, "rev-vdW-DF2": 0.63, "optB88-vdW": 0.82}, "log10_rate_constant_per_second": {"r²SCAN+rVV10": [8.0, 9.7, 10.9], "rev-vdW-DF2": [9.5, 11.0, 11.9], "optB88-vdW": [7.2, 9.1, 10.4], "spread": [2.3, 1.9, 1.5]}}, "log10_share_of_sites_taken_if_it_did_not_react": {"r²SCAN+rVV10": [-3.8, -5.6, -6.8], "rev-vdW-DF2": [-5.3, -6.8, -7.8], "optB88-vdW": [-3.0, -5.0, -6.2], "spread": [2.3, 1.8, 1.6]}}, "reactions": [{"equation": "Mo(CO)₆ → Mo(CO)₅* + CO*", "note": "By r²SCAN+rVV10 at 250 °C its product mostly falls back, so its rate rests on the assumed further step, and would be higher if that is quicker.", "vibrations": "estimated", "over_its_transition_state_from_the_bound_molecule": {"log10_rate_constant_per_second": {"r²SCAN+rVV10": ["at once", "at once", "at once"], "rev-vdW-DF2": [12.1, 12.0, 11.9], "optB88-vdW": [11.2, 11.2, 11.3]}}, "log10_rate_per_site_per_second_if_it_were_the_only_reaction": {"r²SCAN+rVV10": [4.2, 3.1, 0.6], "rev-vdW-DF2": [4.0, 1.2, -1.1], "optB88-vdW": [4.2, 2.7, 0.2], "spread": [0.2, 1.9, 1.7]}}, {"equation": "[C₂H₃N₃]* + Mo(CO)₆ → [C₂H₃N₃]Mo(CO)₅* + CO, where the inhibitor's group is in square brackets", "note": "No barrier was found on the path to its product. By r²SCAN+rVV10 at 250 °C its product mostly falls back, so its rate rests on the assumed further step, and would be higher if that is quicker.", "vibrations": "estimated", "desorption_of_its_by_product": {"log10_prefactor_per_second_at_250_C": 15.5, "arrhenius_activation_energy_eV_at_250_C": {"r²SCAN+rVV10": 1.71, "rev-vdW-DF2": 1.55, "optB88-vdW": 1.47}, "log10_rate_constant_per_second": {"r²SCAN+rVV10": [-4.8, -0.9, 1.7], "rev-vdW-DF2": [-3.0, 0.5, 2.9], "optB88-vdW": [-2.1, 1.3, 3.6], "spread": [2.7, 2.2, 1.9]}}, "log10_rate_of_first_reaching_its_product_per_site_per_second": {"r²SCAN+rVV10": [4.2, 4.2, 4.1], "rev-vdW-DF2": [4.2, 4.2, 4.1], "optB88-vdW": [4.2, 4.2, 4.1], "spread": [0.0, 0.0, 0.0]}, "log10_rate_per_site_per_second_if_it_were_the_only_reaction": {"r²SCAN+rVV10": [4.2, 3.2, 2.2], "rev-vdW-DF2": [4.1, 1.8, 1.7], "optB88-vdW": [4.2, 3.9, 3.7], "spread": [0.1, 2.1, 2.0]}}]}}, "on_the_layer_with_one_molecule_missing": {"the_layer_alone": {"room_above_the_roomiest_site_Å": 3.5, "work_function_eV": 3.66, "dipole_e_Å": 1.12}, "binding": {"value": {"quantity": "adsorption energy of the whole precursor, which is negative where it binds", "eV": {"r²SCAN+rVV10": -5.17, "optB88-vdW": -4.31, "rev-vdW-DF2": -4.53, "r²SCAN+rVV10 on a finer k-mesh": -5.13}, "agreement": "The slab's 3 methods with dispersion agree on the sign, and span 0.86 eV, or 17% of r²SCAN+rVV10's value."}, "held_by": "bonding of its C to the face's W, bonding of its O to the face's W and bonding of its Mo to the face's W", "shortest_distances_Å": {"its C to the face's W": 2.04}, "height_of_its_Mo_above_the_undisturbed_layer's_highest_heavy_atom_Å": 0.3, "bader_charge_of_the_bound_molecule_e": -2.79}, "reactions": [{"sort": "scission of its Mo–CO bond", "equation": "Mo(CO)₆ → Mo(CO)₅* + CO*"}, {"sort": "the reaction of a pose as DFT relaxed it", "equation": "Mo(CO)₆ → its products* (Mo–C parted)"}], "not_searched": ["No further reaction was searched, since in the learned potential the precursor reacts freely with the face itself."], "note_on_the_rates": "The bound precursor hardly leaves at these temperatures, so its metal is taken up however slowly it then reacts.", "rates": {"celsius": [150, 250, 350], "gas_pressure_Pa": 10, "log10_collisions_with_a_site_per_second": [4.2, 4.2, 4.1], "the_whole_molecule": {"vibrations": "estimated", "entropy_of_adsorption_J_per_mol_K_at_250_C_and_1_bar": -223, "desorption": {"log10_prefactor_per_second_at_250_C": 19.6, "arrhenius_activation_energy_eV_at_250_C": {"r²SCAN+rVV10": 5.12, "rev-vdW-DF2": 4.48, "optB88-vdW": 4.26}, "log10_rate_constant_per_second": {"r²SCAN+rVV10": [-41.4, -29.8, -21.9], "rev-vdW-DF2": [-33.8, -23.6, -16.7], "optB88-vdW": [-31.2, -21.5, -14.9], "spread": [10.2, 8.3, 7.0]}}, "log10_share_of_sites_taken_if_it_did_not_react": {"r²SCAN+rVV10": [0.0, 0.0, 0.0], "rev-vdW-DF2": [0.0, 0.0, 0.0], "optB88-vdW": [0.0, 0.0, 0.0], "spread": [0.0, 0.0, 0.0]}}, "reactions": [{"equation": "Mo(CO)₆ → Mo(CO)₅* + CO*"}, {"equation": "Mo(CO)₆ → its products* (Mo–C parted)"}]}}, "run_times": ["annealing of the layer with the learned potential PET-MAD and D3(BJ), 2 runs (108 to 116 atoms): 231 to 476 s each on 16 vCPUs (Intel Xeon).", "search for the precursor's poses on the layer with the learned potential PET-MAD and D3(BJ), 2 runs (121 to 129 atoms): 469 to 684 s each on 16 vCPUs (AMD EPYC).", "search for the precursor's reaction in the layer with the learned potential PET-MAD and D3(BJ), 3 runs (121 to 129 atoms): 1,633 to 2,263 s each on 16 vCPUs (Intel Xeon).", "r²SCAN+rVV10 relaxation of a molecule in the DFT code, with the learned potential PET-MAD choosing the steps, 2 runs (2 to 13 atoms): 14 to 85 s each on 8 vCPUs (AMD EPYC).", "r²SCAN+rVV10 single point of a molecule in the DFT code, with a search for lower electronic states, 4 runs (2 to 13 atoms): 16 to 60 s each on 8 vCPUs (AMD EPYC).", "r²SCAN+rVV10 relaxation, with the learned potential PET-MAD choosing the steps, 15 runs (108 to 129 atoms): 85 to 867 s each on 16 vCPUs (AMD EPYC, Intel Xeon).", "anneals by molecular dynamics, and relaxations with a learned potential, and not DFT, 5 runs (121 to 129 atoms): 52 to 178 s each on one shared H100.", "r²SCAN+rVV10 single point, with a search for lower electronic states, 11 runs (108 to 129 atoms): 847 to 3,404 s each on 16 vCPUs (AMD EPYC, Intel Xeon).", "r²SCAN+rVV10 search for a saddle in the DFT code, with the learned potential PET-MAD choosing the steps, 4 runs (121 to 129 atoms): 858 to 2,671 s each on 16 vCPUs (AMD EPYC, Intel Xeon).", "rev-vdW-DF2 single point, with a search for lower electronic states, 11 runs (108 to 129 atoms): 407 to 1,758 s each on 16 vCPUs (AMD EPYC, Intel Xeon).", "optB88-vdW single point, with a search for lower electronic states, 11 runs (108 to 129 atoms): 433 to 1,733 s each on 16 vCPUs (AMD EPYC, Intel Xeon).", "r²SCAN+rVV10 single point, with a search for lower electronic states, 10 runs (108 to 129 atoms): 922 to 3,258 s each on 32 vCPUs (AMD EPYC, Intel Xeon).", "rev-vdW-DF2 single point of a molecule in the DFT code, with a search for lower electronic states, 2 runs (2 to 13 atoms): 12 to 25 s each on 8 vCPUs (AMD EPYC).", "optB88-vdW single point of a molecule in the DFT code, with a search for lower electronic states, 2 runs (2 to 13 atoms): 10 to 25 s each on 8 vCPUs (AMD EPYC).", "a run of the DFT code that needed more memory (121 atoms): 926 s on 32 vCPUs (AMD EPYC).", "r²SCAN+rVV10 single point, with a search for lower electronic states (121 atoms): 1,622 s on 60 vCPUs (Intel Xeon)."]}